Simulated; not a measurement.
{"formula": "Mg2NbBO6", "space_group": "Pnma", "property": "spin–orbit splittings at the band edges", "method": {"name": "r²SCAN with spin–orbit coupling", "program": "dft", "known_error": "In our tests on 11 semiconductors with no atom heavier than tellurium, r²SCAN's split-off energies were typically 5% under the measured ones (in Carrier and Wei, arXiv:cond-mat/0403409), while its gaps are usually too narrow, and its spin splittings have had only one test against measurement (Sakano et al., arXiv:1205.3005)."}, "notes": ["The bands, and so the gap, were made self-consistent with spin–orbit coupling, with no atom moved.", "The crystal has an inversion, which with time reversal keeps every level twofold, so no band's spins are split.", "Coordinates of k are in the reciprocal axes of the conventional cell.", "The remaining notes are on the crystal's structure and ground state.", "In a wide-gap oxide of Ti, V, Nb, Ta, Mo or W, the gap in r²SCAN is typically 0 to 15% below the measured edge of absorption, by our tests."], "structure": {"cell": {"a": 10.1, "b": 8.736, "c": 4.496}, "sites": [["Mg", "8d", 0.1361, 0.0675, 0.0253], ["Nb", "4c", 0.419, 0.25, 0.0256], ["B", "4c", 0.2248, 0.25, 0.5954], ["O", "4c", 0.0821, 0.25, 0.7193], ["O", "4c", 0.2251, 0.25, 0.2757], ["O", "8d", 0.0389, 0.5859, 0.7584], ["O", "8d", 0.2096, 0.6169, 0.2431]], "relaxed_in": "r²SCAN", "starting_structure": "a guess, made by putting other elements into another crystal's structure, and relaxing or resizing it with learned potentials"}, "values": {"r²SCAN_gap_without_the_coupling_eV": 4.19, "r²SCAN_gap_with_the_coupling_eV": 4.19, "valence_top_at": "near k = (0, 0, 0.38)", "conduction_bottom_at": "Γ", "valence_spin_splitting_meV": 0, "valence_spin_splitting_coefficient_α_eV_Å": 0, "conduction_spin_splitting_meV": 0, "conduction_spin_splitting_coefficient_α_eV_Å": 0}, "ground_state": {"method": "r²SCAN", "program": "dft", "energy_above_hull_meV_per_atom": 1, "magnetic_order": "none"}, "notes_on_the_results": {"notes": ["Without the coupling, neither edge is a threefold level that lies clear of the other bands, so no split-off energy is given."]}, "run_times": {"this_property": ["r²SCAN+SOC single point with band energies (40 atoms, 24 k-points, with a search for the band edges over many further k-points): 29 s on 16 vCPUs (AMD EPYC)."]}}